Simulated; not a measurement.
{"formula": "SrAuSn", "space_group": "Pnma", "property": "electric field gradients and quadrupole couplings", "method": {"name": "r²SCAN", "program": "dft", "known_error": "These runs use's own PAW data, which differ from the ground state's."}, "notes": ["The gradients are for atoms at rest. Vzz is the tensor's principal value of largest size. A coupling is the size of eQVzz/h, for the isotope's tabulated quadrupole moment Q (Stone, IAEA, INDC(NDS)-0833, 2021). A site's number counts its element's sites in the structure's order.", "Spin–orbit coupling is left out, which can move the gradients at and beside Au and Sn. In our tests it moved some heavy elements' by next to nothing, and Bi's in Bi₂Se₃ by over half."], "caution": "Some of these results are doubtful; see the notes after them.", "values": {"sites": {"Sr1": {"Vzz_1e21_V_per_m2": 1.75, "asymmetry": 0.81, "isotope": "87Sr", "quadrupole_coupling_size_MHz": 12.9, "highest_NQR_line_MHz": 2.03}, "Sr2": {"Vzz_1e21_V_per_m2": 1.18, "asymmetry": 0.53, "isotope": "87Sr", "quadrupole_coupling_size_MHz": 8.73, "highest_NQR_line_MHz": 1.42}, "Sr3": {"Vzz_1e21_V_per_m2": 1.28, "asymmetry": 0.98, "isotope": "87Sr", "quadrupole_coupling_size_MHz": 9.47, "highest_NQR_line_MHz": 1.45}, "Au1": {"Vzz_1e21_V_per_m2": 39.5, "asymmetry": 0.01, "Vzz_axis": "at 86° to its shortest bond (to Sn)", "isotope": "197Au", "quadrupole_coupling_size_MHz": 522, "highest_NQR_line_MHz": 261}, "Au2": {"Vzz_1e21_V_per_m2": 44.0, "asymmetry": 0.08, "Vzz_axis": "at 89° to its shortest bond (to Sn)", "isotope": "197Au", "quadrupole_coupling_size_MHz": 582, "highest_NQR_line_MHz": 291}, "Au3": {"Vzz_1e21_V_per_m2": 17.0, "asymmetry": 0.31, "Vzz_axis": "at 86° to its shortest bond (to Sn)", "isotope": "197Au", "quadrupole_coupling_size_MHz": 225, "highest_NQR_line_MHz": 114}, "Sn1": {"Vzz_1e21_V_per_m2": 6.86, "asymmetry": 0.71}, "Sn2": {"Vzz_1e21_V_per_m2": 10.4, "asymmetry": 0.09}, "Sn3": {"Vzz_1e21_V_per_m2": 11.9, "asymmetry": 0.17}}}, "structure": {"cell": {"a": 23.676, "b": 4.844, "c": 8.315}, "sites": [["Sr", "4c", 0.0024, 0.25, 0.2139], ["Sr", "4c", 0.1661, 0.25, 0.2927], ["Sr", "4c", 0.3333, 0.25, 0.2082], ["Au", "4c", 0.0927, 0.25, 0.9146], ["Au", "4c", 0.2401, 0.25, 0.9138], ["Au", "4c", 0.4327, 0.25, 0.9158], ["Sn", "4c", 0.0665, 0.25, 0.5887], ["Sn", "4c", 0.269, 0.25, 0.5829], ["Sn", "4c", 0.3982, 0.25, 0.5842]], "relaxed_in": "r²SCAN", "starting_structure": "a measured one from the Crystallography Open Database"}, "ground_state": {"method": "r²SCAN", "program": "dft", "energy_above_hull_meV_per_atom": 0, "magnetic_order": "none"}, "notes_on_the_results": {"notes": ["By Löwdin's projections in the DFT code, Au1's d orbitals hold 9.66 electrons, and dxy + dx²−y² − (dxz + dyz)/2 − dz² is −0.05, with z along the axis of Vzz; Au2's d orbitals hold 9.67 electrons, and dxy + dx²−y² − (dxz + dyz)/2 − dz² is −0.05, with z along the axis of Vzz; Au3's d orbitals hold 9.64 electrons, and dxy + dx²−y² − (dxz + dyz)/2 − dz² is −0.03, with z along the axis of Vzz. These counts move charge from anions to cations, so they compare only between sites with like neighbours, and to about 0.03 electron. A positive imbalance makes Vzz more positive, but uneven p orbitals, which aren't counted, often outweigh it.", "The gradient at Au1, Au2 and Au3 is less sure than the known error says. Those of linear gold(I) were 11 to 38% too small, and those of square-planar gold(III) up to 1.9 mm/s off, most of all where the measured one is near zero.", "At Sr1, Sr2, Sr3, Sn1, Sn2 and Sn3, a coarser mesh of k-points may change the gradient by up to a quarter, or by 0.04 × 10²¹ V/m² where it is small.", "Where the asymmetry is near 1, Vzz's sign and axis say little."]}, "run_times": {"this_property": ["r²SCAN single point with electric field gradients (36 atoms, 120 k-points): 80 s on 16 vCPUs (Intel Xeon).", "r²SCAN single point with electric field gradients on a coarser k-mesh as a check (36 atoms, 56 k-points): 4.0 min on 4 vCPUs (Intel Xeon).", "r²SCAN single point (36 atoms, 100 k-points): 77 s on 16 vCPUs (AMD EPYC).", "Together these used 58 vCPU-minutes."]}}